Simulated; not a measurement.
{"formula": "NbSe2", "space_group": "R3m", "property": "dilute substitutional solute", "of": {"solute": "W"}, "method": {"name": "r²SCAN+rVV10 supercell, relaxed in a fixed cell and corrected for its strain", "program": "dft", "known_error": "In pure non-magnetic metals, plain r²SCAN missed 22 measured heats of solution by 0.13 eV on average and up to 0.5, 32 changes of volume by 0.6 Å³ and up to 3.8, with transition metals' the worst, and 18 bindings with a vacancy by 0.07 eV and up to 0.2, and all three heats at saturation were 0.3 to 0.7 eV too high; no compound was checked; no magnet was checked in this functional."}, "notes": ["One atom of W took the place of one of Nb or Se in a ferromagnetic supercell of 48 atoms that repeats every 10.3 Å, and the atoms were relaxed in the fixed cell. Each of three unlike sites was calculated.", "An element's sites are numbered in the order in which the structure lists them.", "The remaining notes are on the crystal's structure and ground state.", "r²SCAN+rVV10 can give a metal moments that are too large, or that the real one lacks, and can choose the wrong order."], "caution": "The crystal's structure or ground state is in some doubt; see the notes after the results.", "structure": {"cell": {"a": 3.473, "c": 19.38}, "sites": [["Nb", "3a", 0, 0, 0], ["Se", "3a", 0, 0, 0.2474], ["Se", "3a", 0, 0, 0.4196]], "relaxed_in": "r²SCAN+rVV10", "starting_structure": "a measured one from the Crystallography Open Database"}, "values": {"replaces": "Nb", "heat_of_solution_from_its_element_eV": -1.33, "chemical_potential_of_the_replaced_atom_for_that_heat_from_its_element_eV": -2.66, "heat_of_solution_at_saturation_eV": 0.15, "change_of_volume_Å3_per_solute_atom": -4.7, "solute_moment_μB": -0.1}, "ground_state": {"method": "r²SCAN+rVV10", "program": "dft", "energy_above_hull_meV_per_atom": 0, "magnetic_order": "ferromagnetic", "kind_of_order_is_decided_in_this_method": false}, "notes_on_the_results": {"notes": ["Its heat of solution on Nb is −1.33 eV, counted from bcc W (space group Im-3m), so dissolving it gives off heat. That is for the growth of the host that favours the solute most, with a chemical potential, counted from the element at 0 K, of −2.66 eV for Nb, in equilibrium with solid NbSe₃ from the Materials Project. The heat would be 3.96 eV on Se1 and 4.45 eV on Se2, in the growth that favours each. So those differences needn't be site preferences. The W prefers the site of Nb to that of Se1 by 5.82 eV where the host is grown poorest in Nb, and the site of Nb to that of Se1 by 4.23 eV where it is poorest in Se. At saturation the heat on Nb is 0.15 eV, with chemical potentials, counted from the elements at 0 K, of −0.22 eV for W and −1.41 eV for Nb, in equilibrium with solid WSe₂ from the Materials Project. The higher the heat at saturation, the less dissolves.", "With the W on Nb, relaxing moves the nearest atoms: 6 Se by 0.05 Å inwards. The W stays on the site, and as nearest neighbours has 6 Se at 2.56 Å. By the cell's stress and the host's bulk modulus, each atom of W would shrink the crystal by 4.7 Å³, or 21% of a mean atom's volume. The W has a moment of 0.12 μB, against the host's. It changes the crystal's net moment by −3.17 μB.", "On Se2 the W would change the volume by −6.8 Å³, has a moment of 0.13 μB against the host's, and has 3 Nb at 2.58 Å.", "With the W on Se1, a check fails. It changes the moments of atoms over 5.1 Å away by up to 0.3 μB, so the supercell has left the crystal's magnetic state. That bears only on a much dearer site's figure.", "No site between the atoms was calculated. Each cell was relaxed again after the W had been pushed 0.3 Å off its place, so that no symmetry could hold it. That lowered the cell's energy by 0.50 eV for the lone W on Se1, and the results above are for that form. A lower form may still have been missed. Zero-point motion and the entropy of vibrations are left out.", "The remaining notes are on the crystal's structure and ground state.", "The magnetic order is undecided, since the lowest states are too close to rank with confidence.", "The gap depends on the order: in r²SCAN+rVV10 and on the same k-points, another state, with opposed spins and no net moment, has a gap of 0.26 eV."]}, "run_times": {"this_property": ["Choice of a supercell: 4 s on 16 vCPUs (AMD EPYC).", "r²SCAN+rVV10 single point (3 atoms, 2,800 k-points, spin-polarised): 36 s on 16 vCPUs (AMD EPYC).", "r²SCAN+rVV10 single point, 14 runs (spin-polarised): from 47 s (3 atoms, 2,800 k-points) to 12 min (48 atoms, 175 k-points) on 16 vCPUs, summing to 37 min.", "r²SCAN+rVV10 relaxation in a fixed cell, 10 runs (48 atoms, 3×3×3 k-mesh, spin-polarised): from 90 s (7 steps) to 14 min (18 steps) on 16 vCPUs, summing to 35 min.", "Together these used 19 vCPU-hours.", "Its runs, timed or not, include those on the perfect crystal, but not any shared ones behind its elements' energies and its competing phases."]}}